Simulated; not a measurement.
{"formula": "CoPtTaO6", "space_group": "P4_2nm", "property": "band gap", "method": {"name": "HSE06, without phonons or spin–orbit coupling, but for the values that name the coupling", "program": "dft", "known_error": "In our tests on eight compounds of Cr, Fe, Co or Ni without moments, HSE06's gap was always wider than the measured one, by 0.5 to 2.3 eV, about as much as it lay above plain r²SCAN's."}, "notes": ["If this gap lies between the filled and the empty d levels of Co, HSE06 may overstate it, since in pyrite it sets such levels over 1 eV farther apart than GW does (Zhang and Jiang, 2021, Front. Chem. 9, 747972)."], "structure": {"cell": {"a": 4.571, "c": 9.012}, "sites": [["Co", "2a", 0, 0, 0], ["Pt", "2a", 0, 0, 0.3357], ["Ta", "2a", 0, 0, 0.665], ["O", "4c", 0.1903, 0.1903, 0.1615], ["O", "4c", 0.1915, 0.1915, 0.8353], ["O", "4c", 0.2068, 0.2068, 0.5069]], "relaxed_in": "r²SCAN+U (U = 2.3 eV on Co)", "starting_structure": "a calculated one from the Alexandria database"}, "values": {"band_gap_eV": 2.65, "gap_type": "indirect", "valence_top_at": "A", "conduction_bottom_at": "Γ", "least_direct_gap_eV": 2.85, "least_direct_gap_at": "A", "band_gap_with_spin_orbit_eV": 2.66}, "ground_state": {"method": "r²SCAN+U", "program": "dft", "energy_above_hull_meV_per_atom": 46, "band_gap_eV": 1.33, "band_gap_with_spin_orbit_eV": 1.36, "magnetic_order": "none"}, "notes_on_the_results": {"notes": ["The gap with spin–orbit coupling is HSE06's, plus the 0.01 eV that the coupling adds to the gap in r²SCAN on this structure."]}, "run_times": {"this_property": ["HSE06 single point with band energies (18 atoms, 72 k-points, bands at 6 k-points): 35 s on 16 vCPUs (AMD EPYC).", "r²SCAN single point, 2 runs (18 atoms): 13 s (75 k-points) and 21 s (192 k-points) on 4 vCPUs (Intel Xeon).", "r²SCAN single point with band energies (18 atoms, 128 k-points, bands at 72 k-points): 10 s on 16 vCPUs (Intel Xeon).", "r²SCAN single point with band energies (18 atoms, 128 k-points, bands at 10 k-points): 13 s on 4 vCPUs (Intel Xeon).", "r²SCAN+SOC single point with band energies (18 atoms, 72 k-points, with a search for the band edges over many further k-points): 37 s on 16 vCPUs (AMD EPYC).", "Together these used 25 vCPU-minutes.", "Of these, the runs added for a hybrid functional (methods run: HSE06) used 9.3 vCPU-minutes.", "Of these, the runs added for a study of the band edges with spin–orbit coupling (methods run: r²SCAN, r²SCAN+SOC) used 16 vCPU-minutes.", "A calculation may also rest on runs that weren't added for it."]}}